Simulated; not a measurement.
{"formula": "YCo3O6", "space_group": "C2/m", "property": "Seebeck coefficient against doping and temperature", "of": {"carriers": "holes"}, "method": {"name": "Boltzmann equation at a constant relaxation time, on HSE06's bands with spin–orbit coupling", "program": "The DFT code and BoltzTraP2 26.3.1", "known_error": "In our only tests with gaps over 1 eV in r²SCAN, on three oxides and TiCoSb, whose gaps reach 2.2 eV, it fell short of all 14 measured coefficients, typically by a third. Our tests had bands that were fitted to HSE06's levels at fewer k-points."}, "notes": ["Each mass is that of one parabolic band with as many holes and the same conductivity or Seebeck coefficient.", "The values without an axis are for grains of all orientations side by side. In so low a symmetry the axes are the conductivity's principal ones, which are found anew at each doping and temperature.", "While one sign of carrier conducts, the coefficient depends on how the relaxation time changes with energy, and not on its length. The second set of values has scattering in proportion to the density of states, which in doped crystals missed measurements by more, nearly always falling short, and sometimes had the wrong sign.", "Doping only moves the Fermi level in the static crystal's bands, which is crude at 10²¹ per cm³. Phonon drag and polarons are left out, and whether the crystal can be so doped or so heated isn't calculated.", "The remaining notes are on the crystal's structure and ground state.", "In a compound of low-spin Fe, Co or Ni without moments, the gap in r²SCAN+U can be too wide as well as too narrow."], "caution": "Some of these results are doubtful; see the notes after them.", "values": {"net_doping_per_cm3": [1e+18, 1e+19, 1e+20, 1e+21], "seebeck_coefficient_microvolt_per_K": {"300 K": [754, 555, 357, 161], "600 K": [814, 615, 417, 220], "900 K": [851, 652, 454, 256]}, "seebeck_coefficient_with_scattering_by_density_of_states_microvolt_per_K": {"300 K": [740, 542, 344, 147], "600 K": [788, 589, 391, 191], "900 K": [818, 619, 421, 221]}, "seebeck_coefficient_by_axis_microvolt_per_K": {"best conducting": {"300 K": [751, 552, 354, 163], "600 K": [819, 620, 422, 225], "900 K": [858, 660, 461, 264]}, "second": {"300 K": [756, 557, 359, 159], "600 K": [812, 614, 415, 218], "900 K": [852, 653, 455, 258]}, "third": {"300 K": [754, 556, 358, 162], "600 K": [810, 612, 413, 215], "900 K": [840, 642, 444, 245]}}, "conductivity_over_relaxation_time_1e18_per_ohm_m_s": {"300 K": [0.01, 0.1, 1.0, 9.9], "600 K": [0.0086, 0.086, 0.86, 8.2], "900 K": [0.0068, 0.068, 0.67, 6.5]}, "conductivity_over_relaxation_time_by_axis_1e18_per_ohm_m_s": {"best conducting": {"300 K": [0.011, 0.11, 1.1, 10], "600 K": [0.0092, 0.092, 0.92, 8.9], "900 K": [0.0074, 0.074, 0.74, 7.1]}, "second": {"300 K": [0.011, 0.11, 1.1, 10], "600 K": [0.0089, 0.089, 0.89, 8.5], "900 K": [0.007, 0.07, 0.7, 6.7]}, "third": {"300 K": [0.0093, 0.092, 0.92, 9.0], "600 K": [0.0077, 0.077, 0.77, 7.4], "900 K": [0.0059, 0.059, 0.59, 5.6]}}, "fermi_level_below_the_valence_band_top_eV": {"300 K": [-0.17, -0.11, -0.05, 0.02], "600 K": [-0.39, -0.27, -0.15, -0.02], "900 K": [-0.63, -0.45, -0.27, -0.08]}, "conductivity_mass_in_electron_masses": {"300 K": [2.8, 2.8, 2.8, 2.8], "600 K": [3.3, 3.3, 3.3, 3.4], "900 K": [4.2, 4.2, 4.2, 4.4]}, "seebeck_mass_in_electron_masses": {"300 K": [7.5, 7.5, 7.4, 6.8], "600 K": [6.0, 6.0, 5.9, 5.7], "900 K": [5.3, 5.3, 5.3, 5.1]}, "highest_power_factor_over_relaxation_time_1e10_W_per_m_K2_s": {"300 K": 26, "600 K": 40, "900 K": 42}, "doping_at_that_power_factor_per_cm3": {"300 K": 9e+20, "600 K": 1e+21, "900 K": 1e+21}, "seebeck_coefficient_at_that_power_factor_microvolt_per_K": {"300 K": 171, "600 K": 220, "900 K": 256}, "gap_of_these_bands_eV": 4.16}, "structure": {"cell": {"a": 4.877, "b": 8.441, "c": 5.483, "beta": 107.16}, "sites": [["Y", "2a", 0, 0, 0], ["Co", "2d", 0, 0.5, 0.5], ["Co", "4h", 0, 0.1685, 0.5], ["O", "4i", 0.2269, 0, 0.6914], ["O", "8j", 0.2325, 0.335, 0.6935]], "relaxed_in": "r²SCAN+U (U = 2.3 eV on Co)", "starting_structure": "a guess, made by putting other elements into another crystal's structure, and relaxing or resizing it with learned potentials"}, "ground_state": {"method": "r²SCAN+U", "program": "dft", "energy_above_hull_meV_per_atom": 20, "magnetic_order": "none"}, "notes_on_the_results": {"notes": ["HSE06's levels were calculated at every k-point. A rough fit to them, from r²SCAN's bands, served only to choose the first of those k-points.", "The bands have a gap of 4.16 eV, against a gap of 1.87 eV in r²SCAN with spin–orbit coupling.", "Within 0.3 eV of their top, the valence bands have maxima at a point near k = (0.16, 0.49, 0.37) (one valley), at a point near k = (0.41, 0.43, 0.24) (4 valleys, 0.20 eV lower) and at a point near k = (0.05, 0.7, 0.15) (2 valleys, 0.23 eV lower). Here k is in the reciprocal axes of the conventional cell. Valleys with a barrier of under 15 meV between them count as one. Where two bands cross, the interpolation can make the crossing look like a valley.", "The sums count the calculated bands' states within 1.2 eV of the band edges, with BoltzTraP2's limit on the Fermi function's argument (fd._FD_XMAX) set to 60. For the second set, our script finds the mean squared velocity at each energy in bins of 0.005 meV, on up to eight randomly shifted k-meshes.", "BoltzTraP2 interpolated the bands from 371 k-points that symmetry leaves distinct, and misses further points near the edges by about 1 meV. As a check, the sums were repeated with those further points in the interpolation, with other random shifts. That changes the given tables of Seebeck coefficients and conductivities by 1% or less, with a coefficient's size taken as at least 86 μV/K and at most 500.", "The highest power factor is sought among the dopings of 10¹⁷ to 10²¹ per cm³ that give the coefficient the carriers' own sign, and leave the Fermi level within 0.5 eV of the gap. At 600 and 900 K it is still rising at one of those limits."]}, "run_times": {"this_property": ["r²SCAN single point, 2 runs (10 atoms): 8 s (100 k-points) and 13 s (360 k-points) on 4 vCPUs (AMD EPYC).", "r²SCAN single point with band energies, 3 runs (10 atoms, 100 k-points): from 14 s (bands at 65 k-points) to 20 s (bands at 154 k-points) on 4 vCPUs (AMD EPYC), summing to 50 s.", "r²SCAN+SOC single point with band energies, 6 runs (10 atoms, 100 k-points): from 13 s (bands at 15 k-points) to 23 s (bands at 101 k-points) on 16 vCPUs, summing to 1.9 min.", "Gaussian-process model of a hybrid's correction to the bands, 5 runs: 3 to 5 s each on 4 vCPUs (AMD EPYC), summing to 20 s.", "HSE06+SOC single point with band energies, 4 runs (10 atoms, 36 k-points, light settings): from 36 s (bands at 17 k-points) to 90 s (bands at 21 k-points) on 16 vCPUs, summing to 4.4 min.", "HSE06+SOC single point with band energies, 3 runs (10 atoms, 36 k-points, light settings): from 64 s (bands at 21 k-points) to 18 min (bands at 206 k-points) on 16 vCPUs (Intel Xeon), summing to 32 min.", "BoltzTraP2, band interpolation and Boltzmann transport, 2 runs (10 atoms, 14 bands): 36 s (407 irreducible k-points) and 73 s (371 irreducible k-points) on 4 vCPUs (AMD EPYC).", "BoltzTraP2, band interpolation and search for valleys (10 atoms, 14 bands, 371 irreducible k-points): 4 s on 4 vCPUs (AMD EPYC).", "Together these used 10 vCPU-hours."]}}